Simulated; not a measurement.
{"formula": "La2O2Te", "space_group": "I4/mmm", "property": "point defect", "of": {"defect": "interstitial Te"}, "method": {"name": "DD-RSH-CAM supercell at one k-point, with the atoms held where r²SCAN left them after a search in PBEsol, and corrected for its size", "program": "VASP 6.6.1, with our DFT code for the band gap and the permittivities, and pydefect 0.10.1 for the correction", "known_error": "This sort of defect wasn't checked systematically, but donors' levels deeper than 0.1 eV were 0.4 eV from measured ones on average, and anion vacancies' 0.2 eV."}, "notes": ["Charges from +4 to −2 were calculated, in a supercell of 60 atoms whose images lie 11.7 Å apart. There, at one mean-value k-point, away from Γ, VASP relaxed 32 defect structures with PBEsol, and then, with r²SCAN, the best at each charge that the defect held. A relaxation stops, often at its first step in the second functional, once it is predicted to gain under 4 meV more in the first or 8 meV in the second, and that gain is counted. One that runs out of steps may have up to 50 meV left. The size correction (after Kumagai and Oba) uses a static permittivity of 16 to 24 by axis.", "Each charge's spin was chosen in PBEsol, at a k-point that splits degenerate levels, so a higher one may be the true one. Only its likeliest places were calculated, so a lower one may have been missed. Only the nearest neighbours are listed, so longer bonds may be left out.", "The remaining notes are on the crystal's structure and ground state.", "The gap in r²SCAN is typically 20 to 30% too narrow, by our tests.", "With spin–orbit coupling a gap in r²SCAN is usually too narrow, so it needn't be nearer the real one than the gap without."], "caution": "Some of these results are doubtful; see the notes after them.", "values": {"host_band_gap_eV": 3.06, "stable_charges": [2, 1, 0], "transition_levels": [{"charges": "+2/+1", "above_valence_band_eV": 0.82, "below_conduction_band_eV": 2.23}, {"charges": "+1/0", "above_valence_band_eV": 0.85, "below_conduction_band_eV": 2.2}]}, "structure": {"cell": {"a": 4.131, "c": 13.159}, "sites": [["La", "4e", 0, 0, 0.3409], ["O", "4d", 0, 0.5, 0.25], ["Te", "2a", 0, 0, 0]], "relaxed_in": "r²SCAN", "starting_structure": "a measured one from the Crystallography Open Database"}, "ground_state": {"method": "r²SCAN", "program": "our DFT code", "energy_above_hull_meV_per_atom": 0, "magnetic_order": "none"}, "notes_on_the_results": {"notes": ["VASP then ran DD-RSH-CAM on five of the defect's structures and on the perfect cell, with the atoms held. Those are the states that were stable in r²SCAN or might become so, and the hybrid hasn't tested any other charge. The valence-band top is the perfect cell's highest level, moved by r²SCAN's step from its k-point to the true top, and the gap of 3.1 eV is DD-RSH-CAM's by our DFT code. These values leave out spin–orbit coupling, which narrows the ground state's gap by 0.19 eV. DD-RSH-CAM's share of exact exchange falls from 100% at short range to 16% at long range, which is the inverse of the crystal's electronic permittivity, and is half way between at 0.4 Å.", "As the Fermi level rises through the gap, the defect's charge goes from +2 to +1, then 0. (+2/+1) lies 0.82 eV above the valence-band top and 2.23 eV below the conduction-band bottom. (+1/0) lies 0.85 eV above the valence-band top and 2.20 eV below the conduction-band bottom. No negative state was found to be stable in the gap.", "Counting from the valence-band top, the study from r²SCAN's energies, in HSE06's gap of 2.8 eV, has (+2/+1) at 0.59 eV; (+1/0) at 0.70 eV. That puts (+2/+1) 2.19 eV and (+1/0) 2.08 eV below HSE06's conduction-band bottom.", "At a charge of 0, it has 2 Te at 2.73 to 3.15 Å and 4 La at 3.16 Å, and one Te atom has moved 1.4 Å away from it. At a charge of +1, with one unpaired electron and 55% of the atoms' spin on two Te, it has 2 Te at 2.82 to 3.03 Å, 4 La at 3.17 Å and 1 O at 3.44 Å, and one Te atom has moved 1.4 Å away from it. At a charge of +2, it has 2 Te at 2.94 Å, 4 La at 3.14 Å and 2 O at 3.39 Å, and 2 Te atoms have moved 0.8 to 0.9 Å away from it.", "Much of the conduction-band bottom lies on La, whose 4f levels r²SCAN misplaces, so the defect's levels are less sure than usual.", "The charge +1 is stable by only 0.02 eV, which is within this method's error, so it may not be stable at all. In our tests on nine oxides of Zn, Cd or main-group metals, DD-RSH-CAM's gap was always wider than the measured one, by 0.7 eV on average. So this gap may be too wide, and levels may lie nearer one edge or both than is given."]}, "run_times": {"this_property": ["Our DFT code, r²SCAN DFPT permittivity and Born charges with their ground state (5 atoms, 147 k-points, further k-points of its own for the field's response): 31 s on 4 vCPUs (AMD EPYC).", "Our DFT code, RPA@r²SCAN dielectric matrix at one q-point with its ground state (5 atoms, 9 k-points, 1,008 empty bands, 150 eV screening cutoff): 8 s on 16 vCPUs (AMD EPYC).", "Our DFT code, DD-RSH-CAM single point (5 atoms, 147 k-points): 26 s on 16 vCPUs (AMD EPYC).", "Our DFT code, DD-RSH-CAM's screened stand-in single point with band energies (5 atoms, 147 k-points, bands at 4 k-points): 47 s on 16 vCPUs (AMD EPYC).", "Our DFT code, r²SCAN single point (5 atoms, 100 k-points): 5 s on 4 vCPUs (AMD EPYC).", "Our DFT code, HSE06 single point with band energies (5 atoms, 147 k-points, bands at 4 k-points): 54 s on 16 vCPUs (AMD EPYC).", "Our DFT code, r²SCAN single point with band energies (5 atoms, 147 k-points, bands at 4 k-points): 6 s on 4 vCPUs (AMD EPYC).", "Our DFT code, r²SCAN DFPT Γ-point phonons, permittivity and Born charges with their ground state (5 atoms, 147 k-points, further k-points of its own for the field's response): 46 s on 4 vCPUs (AMD EPYC).", "pydefect, finite-size charge corrections, 32 runs: 2 to 3 s each on 4 vCPUs, summing to 69 s.", "Its runs, timed or not, include those on the perfect crystal, and the semilocal search for the defect's structures."]}}